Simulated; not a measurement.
{"formula": "Cs2NaNiCl6", "space_group": "P-3m1", "property": "magnetic ordering temperature, exchange couplings and magnons", "method": {"name": "r²SCAN linear response, with a classical Monte Carlo", "program": "The DFT code and UppASD 6.0.2"}, "notes": ["These values belong to the calculated collinear order, which may well not be the real one, and another order would have others.", "The spins are turned slightly, with all the electrons free to relax, and the energy is mapped on E = −Σ J e·e over pairs of unit vectors, so a positive J favours parallel spins.", "The response leaves out the U with which the crystal was relaxed.", "The Curie–Weiss temperature is much rougher than an ordering temperature, and can have the wrong sign where couplings compete.", "A coupling's neighbours are the number of such pairs that an atom of its first site has, on average.", "The remaining notes are on the crystal's structure and ground state.", "r²SCAN+U+rVV10 can choose the wrong magnetic order, or give one to a crystal that really has none."], "caution": "Some of these results are doubtful; see the notes after them.", "structure": {"cell": {"a": 7.039, "c": 6.343}, "sites": [["Cs", "2d", "1/3", "2/3", 0.2515], ["Na", "1a", 0, 0, 0], ["Ni", "1b", 0, 0, 0.5], ["Cl", "6i", 0.1597, 0.8403, 0.7115]], "relaxed_in": "r²SCAN+U+rVV10 (U = 2.4 eV on Ni)", "starting_structure": "a calculated one, made by putting other elements into a structure from the Materials Project or the Crystallography Open Database and relaxing it with the learned potential PET-OMat"}, "values": {"curie_temperature_K": 99, "mean_field_temperature_K": 210, "curie_weiss_temperature_K": 210, "model_keeps_the_order": true, "magnon_bandwidth_meV": 166, "mean_spins_with_what_they_induce_μB": {"Ni": 1.0}, "chief_couplings": [{"pair": "Ni–Ni", "distance_Å": 6.34, "neighbours": 2, "J_meV": -0.01}, {"pair": "Ni–Ni", "distance_Å": 7.04, "neighbours": 6, "J_meV": 9.2}, {"pair": "Ni–Ni", "distance_Å": 12.19, "neighbours": 6, "J_meV": -0.18}]}, "ground_state": {"method": "r²SCAN+U+rVV10", "program": "dft", "energy_above_hull_meV_per_atom": 68, "magnetic_order": "ferromagnetic", "kind_of_order_is_decided_in_this_method": false}, "notes_on_the_results": {"notes": ["An oxide or a halide without a gap is often a false metal, whose couplings can be far from the real crystal's.", "In this calculation it is a metal.", "All of one atom's couplings add up to: Ni +54.2 meV. The model fades them out between 12 and 24 Å, and each sum is of the faded ones, though the chief couplings are given whole.", "In the model this order is stable against every small turn, so no spiral, canting or other order lies lower.", "In one direction its order has next to no stiffness, since its layers or chains are hardly coupled or since couplings cancel, and a lone layer or chain of such spins never quite orders. So the Monte Carlo's figure is only an estimate: the temperature at which the order spreads across the finite sample that was simulated, or across one of its layers. Whether and where the real crystal orders would depend on its anisotropy and on quantum fluctuations, which are left out.", "The magnons are from linear spin-wave theory without anisotropy, and some spins twist almost freely, at least in one direction, so no stiffness is given for the long waves. The higher magnons would be broadened by the electrons' spin flips. The model holds these small moments at a fixed size, so its magnons may be far off.", "The response is on a k-mesh of 384 points, with a smearing of 0.1 eV.", "Moments this small change their size as they turn, which the model leaves out, so the temperatures may be wrong by a factor of two or more.", "A metal's distant couplings converge slowly. In our test on 142 metals of up to 16 atoms, by the force theorem, a k-mesh 1.5 times as fine, with the couplings faded out by 36 Å, changed the mean-field temperature by a median 1%. It changed those stiffnesses and magnon speeds that we would give as values by a median 3%, and one in ten by over 14%, and it reversed the order's stability against small turns in 9 of the metals.", "The remaining notes are on the crystal's structure and ground state.", "The magnetic order is undecided, since the lowest states are too close to rank with confidence.", "The crystal comes out as a metal with its U, which suits insulators: a U favours moments, and an order of charges or orbitals that would open a gap can be missed."]}, "run_times": {"this_property": ["r²SCAN single point (10 atoms, 80 k-points, spin-polarised, light settings): 16 s on 4 vCPUs (Intel Xeon).", "r²SCAN single point with exchange couplings (10 atoms, 384 k-points, spin-polarised): 5.5 min on 8 vCPUs (Intel Xeon).", "UppASD, classical Heisenberg Monte Carlo temperature scan with the model's ground state and spin waves (1 spin and 105 couplings per cell, supercells of some thousands of spins): 2.3 min on 2 vCPUs (AMD EPYC).", "Together these used 50 vCPU-minutes."]}}